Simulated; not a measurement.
{"formula": "BaSiAs2", "space_group": "I-42d", "property": "dielectric response", "method": {"name": "r²SCAN perturbation theory for the field, and r²SCAN+rVV10 finite displacements for the vibrations, at 0 K", "program": "dft", "known_error": "In our tests against measurements, in r²SCAN, electronic permittivities of main-group and closed-shell compounds were typically 4% too high (65 crystals), and static ones under 20 were 4% off (85, mostly measured at room temperature)."}, "notes": ["In our tests on crystals that have gaps under 1.5 eV and no Pb or Bi, the electronic permittivity was up to 40% off.", "The indices and the reflectance, at normal incidence, hold well below the gap and above the vibrations, and the polarisability is by Clausius and Mossotti's relation. A single permittivity is a mean over directions, and the single index and the reflectance follow from the mean electronic permittivity. The principal indices are listed lowest first, and the birefringence is their spread.", "Tensors have x along a and y in the plane of a and b, and a Born tensor is that of the atom at its site's listed position, with a row for each direction of the field.", "The listed frequencies are harmonic, at Γ and transverse, with each degenerate set given once. Stability away from Γ wasn't calculated.", "The static permittivity is for a cell that keeps its shape, so it leaves out any part from a piezoelectric strain."], "caution": "Some of these results are doubtful; see the notes after them.", "structure": {"cell": {"a": 7.331, "c": 7.954}, "sites": [["Ba", "4a", 0, 0, 0], ["Si", "4b", 0, 0, 0.5], ["As", "8d", 0.3483, 0.25, 0.125]], "relaxed_in": "r²SCAN+rVV10", "starting_structure": "a calculated one from the Alexandria database"}, "values": {"static_permittivity": 15.8, "electronic_permittivity": 9.99, "ionic_permittivity": 5.78, "refractive_index": 3.16, "principal_refractive_indices": [2.94, 3.267, 3.267], "birefringence": 0.327, "reflectance_below_the_gap": 0.27, "electronic_polarisability_Å3_per_formula_unit": 19.1, "static_permittivity_tensor": [[16.5, 0, 0], [0, 16.5, 0], [0, 0, 14.3]], "electronic_permittivity_tensor": [[10.7, 0, 0], [0, 10.7, 0], [0, 0, 8.64]], "born_charges_e": [{"site": "Ba", "mean": 2.61, "tensor": [[2.78, -0.05, 0], [0.05, 2.78, 0], [0, 0, 2.28]]}, {"site": "Si", "mean": 2.35, "tensor": [[2.84, -0.97, 0], [0.97, 2.84, 0], [0, 0, 1.35]]}, {"site": "As", "mean": -2.48, "tensor": [[-2.92, 0, 0], [0, -2.71, -0.29], [0, -0.04, -1.81]]}], "infrared_active_frequencies_cm-1": [69, 82, 95, 111, 139, 162, 313, 374, 387], "permittivity_that_each_adds": [0.11, 1.39, 0.28, 1.79, 0.37, 0.78, 0.13, 0.45, 0.49], "other_optical_frequencies_cm-1": [70, 91, 171, 196, 224, 330], "highest_polar_longitudinal_frequency_cm-1": 408}, "ground_state": {"method": "r²SCAN+rVV10", "program": "dft", "energy_above_hull_meV_per_atom": 23, "magnetic_order": "none"}, "notes_on_the_results": {"notes": ["The least direct gap is only 0.77 eV in r²SCAN+rVV10, whose gaps are usually too narrow, so the electronic permittivity and the figures that grow with it may be too large. In our tests r²SCAN's ε∞ was 7% above measurement in GaAs, but 29% in Cu₂O, whose band edge has d states.", "Of the 5.78 that the ions add to the mean permittivity, 1.79 comes from the vibration at 111 cm⁻¹ (kinetic energy 55% Ba and 43% As), 1.39 from that at 82 cm⁻¹ (55% Ba and 37% As) and 0.78 from that at 162 cm⁻¹ (74% As, 14% Si and 12% Ba). The lowest vibration that adds 0.1 or more is at 69 cm⁻¹ (60% As and 39% Ba), and adds 0.11. The polar vibrations' mean frequency, weighted by what each adds and taken over inverse squares, is 112 cm⁻¹.", "The lowest optical vibration's kinetic energy is 60% As and 39% Ba, and the highest one's 86% Si and 14% As.", "The remaining notes are on the crystal's structure and ground state.", "The crystal lies 23 meV per atom above another structure of this formula, one from Alexandria in space group C2/c.", "At its size, the gap in r²SCAN+rVV10 is typically 20 to 40% too narrow, by our tests, and can be under half the real one."]}, "run_times": {"this_property": ["r²SCAN+rVV10 finite-difference Γ-point phonons with their ground state (8 atoms, 192 k-points): 94 s on 16 vCPUs (Intel Xeon).", "r²SCAN DFPT permittivity and Born charges with their ground state (8 atoms, 192 k-points, further k-points of its own for the field's response): 82 s on 16 vCPUs (Intel Xeon).", "Together these used 47 vCPU-minutes."]}}